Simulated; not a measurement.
{"formula": "La3AcCu2O8", "space_group": "P4mm", "property": "Bader charges", "method": {"name": "r²SCAN+U (U = 3 eV on Cu), with Bader's analysis of the density", "program": "our DFT code", "known_error": "In our tests on over 100 crystals, our DFT code's and VASP's mean charges of an element differed by 0.01 e in the median, and by about 0.3 e at most, in perchlorates, where our DFT code's match a calculation with all the electrons."}, "notes": ["Sites are numbered by element in the order of the structure's list, and are given only where an element's atoms differ by 0.05 e or more.", "A Bader charge is not an oxidation state: in a salt it's usually smaller, and in an alloy it also counts how the atoms share the space.", "Our own script averages the atoms' charges, and gives any maximum of the density on a bond between two like atoms of a non-metal or metalloid to those atoms.", "The values leave out spin–orbit coupling.", "The remaining notes are on the crystal's structure and ground state.", "In our tests on ten oxides and oxychlorides of divalent Cu, the gap in r²SCAN with a U missed measured ones by 0.4 eV on average, and was from 1.0 too narrow to 0.4 too wide.", "r²SCAN+U can choose the wrong magnetic order, or give one to a crystal that really has none."], "structure": {"cell": {"a": 4.023, "c": 12.743}, "sites": [["La", "1a", 0, 0, 0], ["La", "1a", 0, 0, 0.2921], ["La", "1b", 0.5, 0.5, 0.492], ["Cu", "1a", 0, 0, 0.6362], ["Cu", "1b", 0.5, 0.5, 0.1464], ["Ac", "1b", 0.5, 0.5, 0.7918], ["O", "2c", 0.5, 0, 0.1468], ["O", "2c", 0.5, 0, 0.3925], ["O", "2c", 0.5, 0, 0.6383], ["O", "2c", 0.5, 0, 0.9002]], "relaxed_in": "r²SCAN+U (U = 3 eV on Cu)", "starting_structure": "a guess, made by putting other elements into another crystal's structure, and relaxing or resizing it with learned potentials"}, "values": {"mean_charges_e": {"La": 2.11, "Cu": 1.03, "Ac": 2.22, "O": -1.33}, "charges_of_unlike_sites_e": {"O1": -1.27, "O2": -1.36, "O3": -1.28, "O4": -1.4}, "mean_basin_volumes_Å3": {"La": 17.9, "Cu": 12.6, "Ac": 20.7, "O": 13.3}}, "ground_state": {"method": "r²SCAN+U", "program": "our DFT code", "energy_above_hull_meV_per_atom": 12, "magnetic_order": "antiferromagnetic"}, "run_times": {"this_property": ["Our DFT code, r²SCAN+U single point with Bader charges (28 atoms, 100 k-points, spin-polarised): 1.8 min on 16 vCPUs (Intel Xeon)."]}}